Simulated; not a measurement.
{"formula": "Rb3Au3Cl8", "space_group": "C2/c", "property": "orbital make-up of the electronic states", "method": {"name": "r²SCAN+rVV10, with Löwdin's projections of the states", "program": "our DFT code", "known_error": "In our tests on 61 crystals, our DFT code and VASP agreed within 0.05 eV on a centre and 1 point on a share nine times in ten, but another choice of orbitals often changes a share by 10 to 60% of itself, and typically moves a centre by 0.1 eV, or by 0.3 for an early metal's d and 0.7 for a metal's p."}, "notes": ["Our DFT code projects the states on free atoms' orbitals, made orthogonal by Löwdin's method, and our own script averages over energy, so counts and shares are approximate.", "A shell's centre is the mean energy of the middle 80% of its filled states, over all its element's atoms, and its marks are the means around their 10% and 90% points. Its count includes its share of the bonds, so a formally empty shell has one too.", "Energies are from the valence-band top, and states are counted down to −12 eV, or −17 for Rb 4p and Cl 3p. A shell may have gaps between its marks, so its centre is a mean and needn't be a level. Weight in a distant band can pull a mark far out, and the centre too.", "The shares of the highest filled and the lowest empty state are means over any states that are degenerate with them. Those within 0.3 eV can differ, since a flatter band nearby can outweigh that state.", "The rest of the states lies in shells that aren't named, such as most elements' outer s, or in no orbital, as between the atoms. Most metals' empty p shells aren't projected on, so their neighbours' counts and shares take in part of that weight.", "These states are calculated without spin–orbit coupling, which would split Au 5d and Rb 4p."], "caution": "The crystal's structure or ground state is in some doubt; see the notes after the results.", "values": {"filled_shells": {"Rb 4p": {"electrons_per_atom": 6.0, "centre_eV": -10.13, "lower_mark_eV": -10.2, "upper_mark_eV": -10.0}, "Au 5d": {"electrons_per_atom": 9.4, "centre_eV": -3.26, "lower_mark_eV": -5.7, "upper_mark_eV": -1.3}, "Cl 3p": {"electrons_per_atom": 5.5, "centre_eV": -3.06, "lower_mark_eV": -5.5, "upper_mark_eV": -1.5}}, "shares_within_0.3_eV_of_the_valence_band_top_percent": {"Au 5d": 49, "Cl 3p": 32, "the rest": 19}, "shares_within_0.3_eV_of_the_conduction_band_bottom_percent": {"Cl 3p": 58, "Au 5d": 37, "the rest": 5}, "shares_of_the_highest_filled_state_percent": {"Au 5d": 49, "Cl 3p": 33, "the rest": 18}, "shares_of_the_lowest_empty_state_percent": {"Cl 3p": 59, "Au 5d": 35, "the rest": 6}}, "structure": {"cell": {"a": 11.713, "b": 7.483, "c": 17.843, "beta": 99.93}, "sites": [["Rb", "4e", 0, 0.0147, 0.25], ["Rb", "8f", 0.1824, 0.5119, 0.5742], ["Au", "4a", 0, 0, 0], ["Au", "8f", 0.1099, 0.4966, 0.8049], ["Cl", "8f", 0.0365, 0.2909, 0.8801], ["Cl", "8f", 0.0661, 0.2226, 0.426], ["Cl", "8f", 0.1842, 0.0181, 0.0756], ["Cl", "8f", 0.2079, 0.3006, 0.2426]], "relaxed_in": "r²SCAN+rVV10", "starting_structure": "a measured one from the Crystallography Open Database"}, "ground_state": {"method": "r²SCAN+rVV10", "program": "our DFT code", "energy_above_hull_meV_per_atom": 0, "magnetic_order": "none"}, "notes_on_the_results": {"notes": ["The highest energy at which Rb 4p holds most of the states is −9.94 eV, and the next band begins 3.20 eV above that.", "The remaining notes are on the crystal's structure and ground state.", "Its volume ends 6% smaller than in the measured structure from which it began, which is beyond the usual error.", "In our tests on compounds of Rh, Ir, Pd, Pt or Au with oxygen or a halogen, so narrow a gap in r²SCAN+rVV10 was typically 45 to 65% narrower than HSE06's, which may itself be too wide."]}, "run_times": {"this_property": ["Our DFT code, r²SCAN+rVV10 single point with density of states (28 atoms, 75 k-points, 324-point k-mesh for the density of states): 1.8 min on 16 vCPUs (AMD EPYC)."]}}